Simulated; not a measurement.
{"formula": "SrZn2F6", "space_group": "C2/m", "property": "elastic stiffness", "method": {"name": "r²SCAN, from the stresses under strains of about 1% with the atoms relaxed, at 0 K", "program": "our DFT code", "known_error": "In our tests of r²SCAN on semiconductors and insulators without moments, the bulk modulus was typically 6% from the measured one (167 crystals), and the shear modulus 4%, mostly too high (57)."}, "notes": ["The constants are the independent ones, in Voigt's notation, with x along a and y in the plane of a and b.", "The first three moduli are a polycrystal's, as Hill's means of Reuss's and Voigt's bounds, and they give the sound speeds and the Debye temperature. The hydrostatic bulk modulus is a single crystal's, in the limit of zero pressure. The minimum conductivity is Cahill's estimate of what vibrations alone would carry in the same solid fully disordered, at high temperature, and isn't the crystal's.", "An elastically stable crystal can still have unstable vibrations.", "The remaining notes are on the crystal's structure and ground state.", "The gap of a halide in r²SCAN is typically 25 to 35% too narrow, by our tests."], "caution": "The crystal's structure or ground state is in some doubt; see the notes after the results.", "structure": {"cell": {"a": 10.188, "b": 4.01, "c": 7.389, "beta": 119.24}, "sites": [["Sr", "2a", 0, 0, 0], ["Zn", "4i", 0.1731, 0, 0.5931], ["F", "4i", 0.0175, 0, 0.6844], ["F", "4i", 0.2855, 0, 0.4154], ["F", "4i", 0.3422, 0, 0.877]], "relaxed_in": "r²SCAN", "starting_structure": "a calculated one from the Alexandria database"}, "values": {"bulk_modulus_GPa": 63.6, "shear_modulus_GPa": 23.3, "young_modulus_GPa": 62.3, "poisson_ratio": 0.34, "elastically_stable": true, "elastic_constants_GPa": {"C11": 89.2, "C12": 43.6, "C13": 53.9, "C22": 116, "C23": 37.5, "C33": 97.5, "C44": 29.7, "C55": 35.7, "C66": 12.1, "C15": 8.0, "C25": 10.6, "C35": -11.8, "C46": 6.2}, "density_g_per_cm3": 4.19, "hydrostatic_bulk_modulus_GPa": 63.4, "bulk_modulus_bounds_GPa": [63.4, 63.7], "shear_modulus_bounds_GPa": [19.9, 26.7], "universal_anisotropy_index": 1.7, "bulk_over_shear_modulus": 2.73, "young_moduli_along_x_y_z_GPa": [50.4, 90.2, 54.8], "linear_compressibilities_along_x_y_z_per_TPa": [5.93, 4.87, 4.97], "longitudinal_sound_speed_km_per_s": 4.75, "transverse_sound_speed_km_per_s": 2.36, "mean_sound_speed_km_per_s": 2.65, "debye_temperature_K": 322, "minimum_lattice_thermal_conductivity_W_per_m_K": 0.88}, "ground_state": {"method": "r²SCAN", "program": "our DFT code", "energy_above_hull_meV_per_atom": 28, "magnetic_order": "none"}, "repeats": [{"of": "small strains", "report": ["VASP relaxed and strained the crystal again, in r²SCAN.", "Elastic constants in GPa (atoms relaxed under strains of about 1%, x along a and y in the plane of a and b): C₁₁ = 89.2, C₁₂ = 43.4, C₁₃ = 55.3, C₂₂ = 115, C₂₃ = 39.1, C₃₃ = 100, C₄₄ = 29.5, C₅₅ = 35.7, C₆₆ = 12.6, C₁₅ = 7.2, C₂₅ = 9.9, C₃₅ = −13.4, C₄₆ = 5.9.", "A polycrystal, by Hill's mean: bulk modulus 64.4 GPa, shear modulus 23.4 GPa, Young's modulus 62.7 GPa, Poisson's ratio 0.34."], "run_times": {"this_calculation": ["The learned potential PET-OMat, finite-difference Hessian to precondition DFT's relaxation, 9 runs (9 atoms): 8 to 10 s each on 4 vCPUs (AMD EPYC), summing to 87 s."]}}], "notes_on_the_results": {"notes": ["The remaining notes are on the crystal's structure and ground state.", "Another structure of this formula, one from Alexandria in space group P-31m, lies 16 meV per atom below the crystal."]}, "run_times": {"this_property": ["Our DFT code, r²SCAN relaxation in a fixed cell for the elastic constants, 9 runs (9 atoms, 160 k-points): from 6 s (1 step) to 15 s (4 steps) on 16 vCPUs (AMD EPYC), summing to 92 s."]}}